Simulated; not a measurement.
{"film": "amorphous In–Zn oxide (In:Zn = 1:5)", "defect": "one added H", "method": "Plane-wave PAW DFT in VASP 6.6.1, with the potentials In_d, Ga_d_GW, Zn, O and H, at 450 eV, in a periodic amorphous cell of about 72 metal atoms, made self-consistent at the one k-point (¼, ¼, ¼). Each run begins with a rough one in PBEsol, which in a charged cell gives a BRMIX warning, as it starts from neutral atoms. Every run is a single point at a structure that r²SCAN relaxed in our DFT code, in a cell that a learned potential had quenched. A defect's structure is a minimum from a search about one site. It needn't be the lowest there, nor its charge the stable one. The cell has one defect for about 100 O, and a uniform background cancels any charge. Its O are matched to the perfect film's by the least movement, which also names any vacant site, and a distance from the defect is from the nearest of that site and its H. r²SCAN and LAK are meta-GGAs, and HSE06 is a screened hybrid. A shift is a core electron's binding energy, as XPS sees it, less its element's mean in the perfect cell. An initial-state shift has no hole, and is that of the depth of r²SCAN's 1s level, for the metals too. A shift with the hole comes from the cost in total energy of taking an electron from one atom's O 1s, In 3d, Ga 2p or Zn 2p shell and out of the cell, while the valence electrons relax, without spin, and the atoms and the other core electrons are held. That cost less the 1s level's depth is set against its mean over eight O, or two atoms of that metal, drawn at random from the perfect cell, and the difference is added to the initial-state shift. A defect's cell is aligned with the perfect one on the levels of the half of the atoms that lie furthest from the defect. The atoms described are any hydroxyl's O, the nearest metal to any H on metal and, where electrons are trapped, the nearby metal or pair of metals whose spheres gain most s electrons in r²SCAN. Beside an H, those must also match the metals that hold the electrons in our DFT code. If that leaves no O or no metal, the most changed one is added, which is that within 4 Å whose 1s level the defect moves most, up or down. In, Ga and Zn count as bonded to O within 2.65, 2.35 and 2.5 Å, and to H within 2.45, 2.2 and 2.25, and H to O within 1.3.", "film's_making": "The film is modelled by 6 cubic, periodic and stoichiometric cells of 150 atoms, with no surface and no hydrogen of their own. A learned potential cooled each from a melt, at 30 K/ps from 1,900 to 700 K, at no pressure. Most compositions were cooled more slowly, but those like this one then tend to crystallise. 2 more of this film's cells were dropped for beginning to crystallise. r²SCAN relaxed the cells to zero pressure, though a cube keeps a shear stress of about 1 GPa, and aged them: it put a vacancy (neutral, and +2) or a proton at each O, or a hydride beside each metal atom, relaxed, undid that and relaxed again, and kept any form that was over 0.04 eV lower with no O–O or metal–metal bond. A wider search can still find lower ones. A sputtered or ALD film isn't made so, and its structure may differ.", "known_errors": "An initial-state shift can have the wrong sign beside a defect: in our first 450 or so defects, r²SCAN's hole added 0.4 to 1.0 eV at a hydroxyl, and took 0.3 to 1.0 eV from a metal with trapped electrons, 0.2 ± 0.1 from a hydride's metal and 0.1 ± 0.2 from an O beside a vacancy. Beside a charged defect that was alone, with no free carriers, the shifts would be roughly 0.2 eV higher for each positive charge and lower for each negative one, which can be 100% of them, and that isn't added. The few drawn atoms leave the zero of the shifts with a hole unsure by about 0.04 eV, or 8% of a shift of 0.5 eV. In five defects' cells, a cutoff of 600 eV or four k-points moved r²SCAN's shifts by at most 0.01 eV, or 2% of their mean size. Between gases, such shifts were within about 5% of those of PySCF with all electrons, though each metal had only two or three gases. No larger cell was tried, and no second code has repeated a film.", "lab_check": "Against hydroxyls' measured O 1s shifts in eight crystalline hydroxides and oxyhydroxides, r²SCAN's were 14% (0.16 eV) off on average, mostly too small, which passes our bar of 25%. LAK's and HSE06's were 12% off. In amorphous InGaZnO₄, ZnGa₂O₄ and ZnAl₂O₄, seven separations of O 1s from a metal's line, less the same in that metal's own oxide, were 92% (0.23 eV) off in r²SCAN, which misses that bar, though the sources themselves scatter by 0.1 to 0.3 eV. The shifts of metal–metal bonds in GaSe and InSe had the right sign and were 33% too small, but are too few for a test. No shift at a vacancy or a hydride was checked.", "series": "XPS shifts: added H atoms in amorphous In–Zn oxide (In:Zn = 1:5)", "cell": {"name": "cell 1, site 131", "atoms_with_no_defect": "In12 Zn60 O78", "side_Å": 12.31, "film's_density_g/cm³": 5.92}, "charge": "+1", "hydrogen_is": "a hydroxyl", "atoms_within_4_Å_of_the_defect_or_described_below,_by_their_numbers_in_this_cell,_xyz_in_Å": "H 150: 0.00 0.00 0.00; O 130: -0.76 -0.57 0.19; Zn 15: -0.30 -2.12 -1.08; Zn 37: -0.45 -0.98 2.22; O 131: 2.06 1.36 -0.10; Zn 49: -2.42 0.65 0.36; Zn 32: 0.76 2.38 0.88; Zn 58: 2.11 0.08 -1.61; O 128: 0.73 -1.11 -2.37; O 146: 1.49 -1.17 2.18; O 93: -1.42 2.36 1.09; O 76: 3.03 -1.14 -0.42; Zn 53: 2.21 -2.55 0.94; O 144: 0.75 -3.48 -0.10; Zn 35: 0.27 0.35 -3.61; O 136: -1.00 0.39 3.48; O 125: -3.15 1.63 -1.14; Zn 65: 1.90 0.44 3.18; O 80: 1.24 2.23 2.76; O 135: -3.35 -0.28 1.84; Zn 51: -0.80 2.26 2.99; O 104: -1.28 -2.74 2.42; O 94: -3.55 -1.35 -0.99; In 9: 3.85 0.23 0.89", "about_this_form": ["A wider search in r²SCAN has since found a lower form at this site and charge.", "The film doesn't go back once this defect is undone, so its changes include a lasting rearrangement."], "atoms": [{"line": "O 1s of atom 130", "is": "a hydroxyl's O", "neighbours_(and_how_many_O_each_metal_has)": "Zn at 2.06 Å (4 O), Zn at 2.07 Å (4 O), Zn at 2.09 Å (4 O); H at 0.970 Å", "from_the_defect_Å": 0.97, "in_the_perfect_film": "Zn at 1.98 Å (4 O), Zn at 1.99 Å (4 O), Zn at 2.00 Å (4 O), Zn at 2.06 Å (4 O)", "moved_from_there_Å": 0.19, "initial-state_shift_in_r²SCAN_eV": 1.33, "of_which_the_change_from_the_perfect_film_eV": 1.22, "shift_with_the_hole_eV": {"r²SCAN": 2.13, "LAK": 2.29, "HSE06": 2.21}}, {"line": "Zn 2p of atom 37", "is": "the most changed metal within 4 Å", "neighbours": "O at 1.94, 1.95, 1.96 and 2.09 Å; nearest metal Zn at 2.91 Å", "from_the_defect_Å": 2.46, "in_the_perfect_film": "O at 1.95, 1.98, 2.00 and 2.00 Å; nearest metal Zn at 2.95 Å", "moved_from_there_Å": 0.17, "initial-state_shift_in_r²SCAN_eV": 0.02, "of_which_the_change_from_the_perfect_film_eV": 0.29, "shift_with_the_hole_eV": {"r²SCAN": 0.09, "LAK": 0.13, "HSE06": 0.09}}], "other_atoms_within_4_Å": {"columns": "the atom (and its neighbours), its distance from the defect in Å, its initial-state shift in r²SCAN, and the change in that from the perfect film, in eV", "rows": ["Zn 15 (4 O) 2.40 0.40 -0.05", "O 131 (InZn3) 2.47 0.35 0.03", "Zn 49 (4 O) 2.53 0.11 0.19", "Zn 32 (4 O) 2.65 0.27 0.12", "Zn 58 (4 O) 2.66 0.34 0.24", "O 128 (Zn4) 2.71 0.34 0.11", "O 146 (Zn4) 2.89 -0.10 0.22", "O 93 (Zn5) 2.96 0.22 0.02", "O 76 (InZn3) 3.26 -0.11 0.09", "Zn 53 (5 O) 3.51 -0.19 0.09", "O 144 (Zn5) 3.56 0.19 0.08", "Zn 35 (4 O) 3.64 0.05 0.25", "O 136 (InZn3) 3.65 -0.04 0.10", "O 125 (Zn4) 3.73 -0.08 0.03", "Zn 65 (4 O) 3.73 -0.09 0.16", "O 80 (In2Zn3) 3.76 -0.08 0.06", "O 135 (InZn3) 3.83 0.21 0.07", "Zn 51 (4 O) 3.84 0.24 -0.03", "O 104 (InZn3) 3.87 0.24 0.07", "O 94 (InZn2) 3.93 -0.31 -0.02", "In 9 (5 O) 3.96 0.27 0.08"]}, "initial-state_shifts_in_r²SCAN_of_the_cell's_77_O_other_than_a_hydroxyl's": {"mean_change_from_the_perfect_film_of_the_12_within_4_Å_eV": 0.07, "greatest_eV": {"here": 0.92, "at_the_same_sites_in_the_perfect_film": 1.0}, "number_over_+0.8_eV": {"here": 1, "at_the_same_sites_in_the_perfect_film": 1}}, "rough_addition_to_the_shifts_beside_the_defect_if_it_were_alone,_with_no_background_or_free_carriers,_as_a_point_charge_in_the_film's_calculated_static_permittivity_eV": 0.23, "mean_seconds_for_one_hole_on_16_vCPUs,_with_the_last_two_starting_from_r²SCAN's_orbitals": {"the start in PBEsol": 114, "r²SCAN": 205, "LAK": 240, "HSE06": 1449}, "run_times": ["r²SCAN ground state, with core levels and field gradients, in VASP, 2 runs (150 to 151 atoms): 357 to 479 s each on 16 vCPUs (AMD EPYC, Intel Xeon).", "single points with a core hole in r²SCAN, then LAK, then HSE06, in VASP, 2 runs (151 atoms): 1,827 to 2,190 s each on 16 vCPUs (AMD EPYC, Intel Xeon).", "LAK ground state, with core levels and field gradients, in VASP (151 atoms): 387 s on 16 vCPUs (Intel Xeon).", "HSE06 ground state, with core levels and field gradients, in VASP (151 atoms): 1,868 s on 16 vCPUs (Intel Xeon)."]}